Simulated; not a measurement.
{"formula": "MgAu8Zn2", "space_group": "C2/m", "property": "plasma frequency and Fermi velocity", "method": {"name": "r²SCAN", "program": "The DFT code and BoltzTraP2 26.3.1", "known_error": "In our tests on 28 metals, its plasma frequencies missed the measured ones by 13% in the median and were mostly too high, most of all in the magnets Fe and FeSn, at 1.7 and 2.6 times the measured."}, "notes": ["BoltzTraP2 interpolated the bands from 6994 irreducible k-points. The sums over the Fermi surface are at 300 K, without spin–orbit coupling. The plasma frequency is Drude's, unscreened. All electrons are taken to have one mean free path λ, which isn't calculated. Correlations that make electrons heavier are left out."], "values": {"plasma_frequency_eV": 6.56, "rms_fermi_velocity_1e5_m_per_s": 10.9, "resistivity_times_mean_free_path_1e-16_ohm_m2": 13.1, "lowest_plasma_frequency_eV": 6.14, "highest_plasma_frequency_eV": 7.02, "resistivity_times_mean_free_path_along_best_axis_1e-16_ohm_m2": 11.8, "resistivity_times_mean_free_path_along_worst_axis_1e-16_ohm_m2": 14.6}, "structure": {"cell": {"a": 14.537, "b": 4.084, "c": 6.636, "beta": 110.02}, "sites": [["Mg", "2a", 0, 0, 0], ["Au", "4i", 0.1042, 0, 0.4577], ["Au", "4i", 0.1771, 0, 0.9222], ["Au", "4i", 0.3508, 0, 0.7899], ["Au", "4i", 0.46, 0, 0.2687], ["Zn", "4i", 0.283, 0, 0.3439]], "relaxed_in": "r²SCAN", "starting_structure": "a calculated one from the Alexandria database"}, "ground_state": {"method": "r²SCAN", "program": "dft", "energy_above_hull_meV_per_atom": 3, "magnetic_order": "none"}, "notes_on_the_results": {"notes": ["The plasma frequency is 7.02 eV along b, 6.49 along [10−1] and 6.14 at 21° from the normal to the ab plane, with a root mean square of 6.56. On their own k-mesh, these sums have 0.23 states per eV and atom at the Fermi level.", "The resistivity times λ is 11.8 × 10⁻¹⁶ Ω m² along b, 13.1 at 5° from [10−1] and 14.6 at 26° from the normal to the ab plane, with a harmonic mean of 13.1."]}, "run_times": {"this_property": ["r²SCAN single point with band energies, 18 runs (11 atoms, 270 k-points): from 13 s (bands at 121 k-points) to 38 s (bands at 874 k-points) on 16 vCPUs, summing to 7.9 min.", "BoltzTraP2, band interpolation and Boltzmann transport, 4 runs (11 atoms, 5 bands): from 8 s (121 irreducible k-points) to 38 s (2,577 irreducible k-points) on 4 vCPUs (AMD EPYC), summing to 68 s.", "BoltzTraP2, band interpolation and Boltzmann transport (11 atoms, 5 bands, 6,994 irreducible k-points): 2.5 min on 32 vCPUs (AMD EPYC).", "Together these used 3.5 vCPU-hours."]}}